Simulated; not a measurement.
{"material": "TiPdGe on SiGe(001)", "family": "metallic compounds on silicon and germanium", "design": {"semiconductor": "SiGe", "face": "(001)", "contact": "TiPdGe"}, "name": "TiPdGe on SiGe(001)", "semiconductor": "SiGe", "semiconductor_face": "(001)", "contact": "TiPdGe", "contact_structure": "relaxed from COD 8102974", "contact_space_group": "P-62m", "spin": "none, so any magnetic order is left out", "terminating_element": null, "segregated_element": null, "method": "Periodic cells of alternating semiconductor and contact, each with two interfaces and its own orientation of the contact, which takes the strain. The learned potential PET-MAD chose each cell's endings and arrangement. Our DFT code then relaxed all but the semiconductor's middle in r²SCAN (PAW, 480 eV). A barrier joins r²SCAN's Fermi level to the bulk's HSE06 band edges through the electrostatic potential in that middle, with spin–orbit coupling in the valence edge. It and the interface energy are means of the cell's two interfaces. The interface energy is against the bulk semiconductor and the strained contact, whose strain energy is the learned potential's, at the chemical potentials given, and against the pure element for any added atoms. A relaxation has settled once its forces are under 0.12 eV/Å and the next step promises under 0.03 eV, or once they are under 0.35 eV/Å and two steps have gained under 0.03 eV.", "check_against_measurements": {"summary": "This method failed its comparison with measurements on such contacts. Against published barriers of 12 compound contacts on Si and Ge, half of them sputtered nitrides and most with one reading, it was 0.30 eV off (root mean square). The difference between two contacts was 0.36 eV off, which is worse than the 0.26 eV of predicting none, and had the right sign in only 7 of 18 pairs that differ by 0.2 eV or more. Three of the nitrides, including the worst miss, had an amorphous layer at the interface, which the calculation lacks, but it fails without them too. SiGe and interface energies are unchecked. So these values are this method's, and aren't known to be a real contact's.", "properties": {}}, "notes": ["every interface is clean and at 0 K; the search lets the outer 3 to 4 Å of each crystal mix, which for a reactive metal can take up most or all of the contact, as that may be only 11 Å thick", "the search is short and can miss the lowest arrangement, and the barriers have no image lowering or band bending", "the k-mesh is shifted to leave out the zone's centre, so states at a band's very edge aren't sampled; a negative barrier means that the Fermi level lies in the band, and its size is rough", "VASP supplied the band edges' small steps from the k-mesh to the true extrema, and the spin–orbit shift", "SiGe is an ordered crystal, which stands for the alloy with equal parts"], "caution": "Some of these results are doubtful; see the notes after them.", "electron_barrier_eV": 0.69, "hole_barrier_eV": 0.35, "hse06_band_gap_eV": 1.03, "interface_energy_J_per_m2": 0.87, "values_are": "means over the cells", "cells_without_a_result": 0, "barrier_standard_error_eV": 0.1, "barrier_standard_error_is": "from the 0.14 eV by which such a contact's cells usually scatter", "chemical_potentials_against_the_elements_eV": {"Si": 0.01, "Ge": 0.01, "Ti": -1.08, "Pd": -1.08}, "cells": [{"contact_face": "(11-20)", "contact_strains_percent": [5.6, 3.0], "area_angstrom2": 92.2, "formula": "Ge82Pd25Si59Ti24", "electron_barrier_eV": 0.71, "hole_barrier_eV": 0.33, "interface_energy_J_per_m2": 0.85, "k_mesh": [4, 2, 1], "largest_force_eV_per_angstrom": 0.105, "relaxation_settled": true, "thickest_mixed_layer_angstrom": 2.0, "contact_atoms": 77, "contact_atoms_over_3.6_angstrom_from_the_semiconductors": 47, "structure_from_the_learned_potential": {"lattice_angstrom": [[7.841, 0.0, 0.0], [0.0, 11.762, 0.0], [-3.931, 3.871, 39.891]], "species": ["Ge", "Ge", "Ge", "Ge", "Ge", "Ge", "Ti", "Ti", "Ti", "Ti", "Ti", "Ti", "Pd", "Pd", "Pd", "Pd", "Pd", "Pd", "Ge", "Ge", "Ge", "Ge", "Ge", "Ge", "Si", "Si", "Si", "Si", "Si", "Si", "Ge", "Ge", "Ge", "Ge", "Ge", "Ge", "Si", "Si", "Si", "Si", "Si", "Si", "Ge", "Ge", "Ge", "Ge", "Ge", "Ge", "Si", "Si", "Si", "Si", "Si", "Si", "Ge", "Ge", "Ge", "Ge", "Ge", "Ge", "Si", "Si", "Si", "Si", "Si", "Si", "Ge", "Ge", "Ge", "Ge", "Ge", "Ge", "Si", "Si", "Si", "Si", "Si", "Si", "Ge", "Ge", "Ge", "Ge", "Ge", "Ge", "Si", "Si", "Si", "Si", "Si", "Si", "Ge", "Ge", "Ge", "Ge", "Ge", "Ge", "Si", "Si", "Si", "Si", "Si", "Si", "Ge", "Ge", "Ge", "Ge", "Ge", "Ge", "Si", "Si", "Si", "Si", "Si", "Si", "Ge", "Ge", "Ge", "Ge", "Ge", "Ge", "Si", "Si", "Si", "Si", "Si", "Si", "Ge", "Ge", "Ge", "Ge", "Ge", "Ge", "Pd", "Si", "Si", "Ge", "Pd", "Ge", "Ge", "Si", "Si", "Ti", "Ti", "Pd", "Ge", "Si", "Ti", "Ti", "Ti", "Ti", "Pd", "Pd", "Pd", "Pd", "Ge", "Ge", "Ge", "Ge", "Ge", "Ge", "Ti", "Ti", "Ti", "Ti", "Ti", "Ti", "Pd", "Pd", "Pd", "Pd", "Pd", "Pd", "Ge", "Ge", "Ge", "Ge", "Ge", "Ge", "Ti", "Ti", "Ti", "Ti", "Ti", "Ti", "Pd", "Pd", "Pd", "Pd", "Pd", "Pd"], "cartesian_positions_angstrom": [[1.968, 9.854, -16.579], [1.969, 5.856, -16.575], [5.882, 5.862, -16.558], [5.888, 9.846, -16.564], [7.846, 2.149, -16.333], [3.92, 1.796, -16.341], [7.842, 7.92, -16.241], [3.927, 7.794, -16.226], [7.851, 11.331, -15.258], [3.922, 4.374, -15.253], [3.929, 10.964, -15.015], [7.843, 4.739, -15.019], [5.881, 1.971, -14.77], [1.967, 1.968, -14.753], [2.415, 6.409, -14.201], [1.51, 9.29, -14.211], [5.43, 6.426, -14.177], [6.33, 9.283, -14.184], [0.068, 7.225, -13.713], [3.858, 8.482, -13.706], [5.841, 3.99, -13.287], [5.922, 11.716, -13.289], [1.983, 4.0, -13.27], [1.94, 11.702, -13.272], [3.942, 11.7, -11.886], [7.822, 3.993, -11.886], [3.919, 3.967, -11.851], [7.845, 11.726, -11.854], [7.077, 7.833, -11.584], [4.682, 7.86, -11.578], [7.838, 1.983, -10.514], [3.927, 1.948, -10.512], [7.824, 9.805, -10.402], [3.937, 5.887, -10.399], [4.018, 9.83, -10.354], [7.745, 5.866, -10.356], [5.882, 1.966, -9.087], [1.961, 1.965, -9.107], [1.985, 9.774, -9.071], [1.933, 5.918, -9.069], [5.926, 9.875, -8.929], [5.837, 5.817, -8.931], [1.966, 11.765, -7.687], [1.955, 3.924, -7.686], [1.96, 7.845, -7.635], [5.881, 7.844, -7.616], [5.9, 0.067, -7.594], [5.862, 3.862, -7.594], [3.911, 0.012, -6.253], [3.891, 3.91, -6.243], [3.92, 7.843, -6.239], [0.029, 0.013, -6.243], [0.008, 3.911, -6.252], [-0.0, 7.842, -6.239], [3.921, 1.96, -4.852], [3.921, 5.881, -4.852], [3.921, 9.802, -4.852], [0.0, 1.96, -4.852], [0.0, 5.881, -4.852], [0.0, 9.802, -4.852], [5.881, 9.802, -3.465], [5.881, 1.96, -3.465], [5.881, 5.881, -3.465], [1.96, 9.802, -3.465], [1.96, 1.96, -3.465], [1.96, 5.881, -3.465], [5.881, 0.0, -2.079], [5.881, 3.921, -2.079], [5.881, 7.841, -2.079], [1.96, 0.0, -2.079], [1.96, 3.921, -2.079], [1.96, 7.841, -2.079], [0.0, 7.841, -0.693], [0.0, 0.0, -0.693], [0.0, 3.921, -0.693], [3.921, 7.841, -0.693], [3.921, 0.0, -0.693], [3.921, 3.921, -0.693], [0.0, 9.802, 0.693], [0.0, 1.96, 0.693], [0.0, 5.881, 0.693], [3.921, 9.802, 0.693], [3.921, 1.96, 0.693], [3.921, 5.881, 0.693], [1.96, 5.881, 2.079], [1.96, 9.802, 2.079], [1.96, 1.96, 2.079], [5.881, 5.881, 2.079], [5.881, 9.802, 2.079], [5.881, 1.96, 2.079], [1.96, 7.841, 3.465], [1.96, 0.0, 3.465], [1.96, 3.921, 3.465], [5.881, 7.841, 3.465], [5.881, 0.0, 3.465], [5.881, 3.921, 3.465], [3.921, 3.921, 4.852], [3.921, 7.841, 4.852], [3.921, 0.0, 4.852], [7.841, 3.921, 4.852], [7.841, 7.841, 4.852], [7.841, 0.0, 4.852], [3.923, 5.874, 6.249], [3.916, 9.8, 6.238], [3.908, 1.967, 6.227], [7.839, 5.878, 6.259], [7.853, 9.8, 6.246], [7.849, 1.959, 6.249], [5.862, 1.947, 7.599], [5.879, 9.811, 7.612], [5.873, 5.858, 7.655], [1.969, 9.772, 7.656], [1.973, 1.999, 7.653], [1.968, 5.865, 7.657], [5.842, 7.865, 8.991], [2.01, 0.009, 8.994], [5.87, 3.858, 9.013], [5.842, 0.004, 9.007], [1.981, 7.803, 9.077], [1.975, 3.943, 9.116], [0.012, 0.168, 10.301], [7.79, 7.78, 10.382], [7.797, 3.921, 10.45], [3.919, -0.001, 10.473], [3.96, 7.771, 10.483], [3.969, 3.93, 10.492], [7.856, 9.968, 11.557], [3.879, 9.768, 11.84], [7.02, 5.724, 11.862], [4.45, 5.859, 11.88], [7.768, 1.97, 11.876], [4.012, 1.942, 11.881], [0.089, 7.849, 12.834], [1.966, 1.787, 13.209], [1.855, 9.862, 13.235], [5.973, 10.22, 13.311], [5.91, 1.48, 13.436], [1.971, 4.195, 13.946], [5.899, 3.95, 14.053], [2.061, 7.538, 14.124], [5.861, 7.628, 14.122], [4.009, 5.834, 14.488], [7.776, 5.726, 14.54], [1.878, 11.721, 14.903], [4.395, 0.066, 14.858], [7.315, 0.076, 14.863], [3.92, 9.24, 15.025], [3.791, 2.578, 15.144], [0.129, 2.55, 15.171], [7.805, 9.311, 15.312], [1.954, 4.307, 16.447], [1.944, 7.402, 16.454], [5.868, 7.383, 16.45], [5.875, 4.252, 16.5], [5.882, 1.82, 16.966], [1.999, 9.851, 16.988], [1.959, 1.843, 17.0], [5.815, 9.815, 17.01], [3.919, 5.83, 17.156], [7.826, 5.844, 17.181], [-0.046, 11.688, 17.381], [3.933, 11.74, 17.454], [0.003, 3.324, 18.404], [3.915, 3.345, 18.404], [-0.001, 8.349, 18.409], [3.903, 8.322, 18.413], [1.956, 5.851, 18.784], [5.864, 5.852, 18.799], [1.955, 1.508, 19.428], [5.866, 1.505, 19.412], [1.953, 10.178, 19.423], [5.868, 10.18, 19.429], [1.956, 3.887, 20.265], [5.884, 3.88, 20.267], [1.959, 7.805, 20.276], [5.872, 7.811, 20.278], [-0.009, 11.747, 20.113], [3.912, 11.705, 20.151], [-0.005, 5.881, 20.805], [3.917, 5.805, 20.817], [-0.004, 9.31, 21.478], [3.911, 9.224, 21.513], [-0.002, 2.467, 21.51], [3.916, 2.391, 21.477], [1.94, 11.72, 21.802], [5.884, 11.724, 21.801], [1.9, 7.323, 22.682], [5.923, 7.317, 22.682], [1.999, 4.36, 22.676], [5.817, 4.37, 22.676]]}, "structure_relaxed_in_r2scan": {"lattice_angstrom": [[7.841, 0.0, 0.0], [0.0, 11.762, 0.0], [-3.931, 3.886, 39.88]], "species": ["Ge", "Ge", "Ge", "Ge", "Ge", "Ge", "Ti", "Ti", "Ti", "Ti", "Ti", "Ti", "Pd", "Pd", "Pd", "Pd", "Pd", "Pd", "Ge", "Ge", "Ge", "Ge", "Ge", "Ge", "Si", "Si", "Si", "Si", "Si", "Si", "Ge", "Ge", "Ge", "Ge", "Ge", "Ge", "Si", "Si", "Si", "Si", "Si", "Si", "Ge", "Ge", "Ge", "Ge", "Ge", "Ge", "Si", "Si", "Si", "Si", "Si", "Si", "Ge", "Ge", "Ge", "Ge", "Ge", "Ge", "Si", "Si", "Si", "Si", "Si", "Si", "Ge", "Ge", "Ge", "Ge", "Ge", "Ge", "Si", "Si", "Si", "Si", "Si", "Si", "Ge", "Ge", "Ge", "Ge", "Ge", "Ge", "Si", "Si", "Si", "Si", "Si", "Si", "Ge", "Ge", "Ge", "Ge", "Ge", "Ge", "Si", "Si", "Si", "Si", "Si", "Si", "Ge", "Ge", "Ge", "Ge", "Ge", "Ge", "Si", "Si", "Si", "Si", "Si", "Si", "Ge", "Ge", "Ge", "Ge", "Ge", "Ge", "Si", "Si", "Si", "Si", "Si", "Si", "Ge", "Ge", "Ge", "Ge", "Ge", "Ge", "Pd", "Si", "Si", "Ge", "Pd", "Ge", "Ge", "Si", "Si", "Ti", "Ti", "Pd", "Ge", "Si", "Ti", "Ti", "Ti", "Ti", "Pd", "Pd", "Pd", "Pd", "Ge", "Ge", "Ge", "Ge", "Ge", "Ge", "Ti", "Ti", "Ti", "Ti", "Ti", "Ti", "Pd", "Pd", "Pd", "Pd", "Pd", "Pd", "Ge", "Ge", "Ge", "Ge", "Ge", "Ge", "Ti", "Ti", "Ti", "Ti", "Ti", "Ti", "Pd", "Pd", "Pd", "Pd", "Pd", "Pd"], "cartesian_positions_angstrom": [[1.953, 9.867, -16.566], [1.973, 5.825, -16.566], [5.859, 5.837, -16.54], [5.902, 9.861, -16.54], [7.848, 2.119, -16.326], [3.918, 1.817, -16.326], [7.852, 7.906, -16.246], [3.913, 7.793, -16.227], [7.862, 11.321, -15.224], [3.902, 4.373, -15.221], [3.917, 10.974, -14.963], [7.845, 4.722, -14.964], [5.883, 1.968, -14.773], [1.963, 1.966, -14.76], [2.431, 6.435, -14.201], [1.489, 9.259, -14.204], [5.398, 6.431, -14.162], [6.363, 9.262, -14.166], [0.052, 7.183, -13.732], [3.866, 8.513, -13.722], [5.848, 3.977, -13.284], [5.914, 11.718, -13.286], [1.968, 3.986, -13.264], [1.952, 11.709, -13.264], [3.944, 11.707, -11.869], [7.819, 3.982, -11.868], [3.918, 3.975, -11.85], [7.843, 11.714, -11.85], [7.081, 7.832, -11.589], [4.68, 7.857, -11.585], [7.836, 1.97, -10.513], [3.926, 1.956, -10.513], [7.829, 9.791, -10.405], [3.933, 5.896, -10.404], [4.009, 9.825, -10.355], [7.754, 5.865, -10.357], [5.881, 1.963, -9.082], [1.96, 1.963, -9.104], [1.983, 9.77, -9.057], [1.937, 5.917, -9.056], [5.923, 9.873, -8.937], [5.84, 5.815, -8.938], [1.965, 11.764, -7.685], [1.955, 3.922, -7.685], [1.96, 7.843, -7.626], [5.881, 7.843, -7.627], [5.9, 0.06, -7.597], [5.863, 3.865, -7.598], [3.913, 0.011, -6.252], [3.894, 3.909, -6.243], [3.924, 7.843, -6.24], [0.027, 0.013, -6.242], [0.008, 3.911, -6.252], [-0.003, 7.841, -6.24], [3.921, 1.96, -4.852], [3.921, 5.881, -4.852], [3.921, 9.802, -4.852], [0.0, 1.96, -4.852], [0.0, 5.881, -4.852], [0.0, 9.802, -4.852], [5.881, 9.802, -3.465], [5.881, 1.96, -3.465], [5.881, 5.881, -3.465], [1.96, 9.802, -3.465], [1.96, 1.96, -3.465], [1.96, 5.881, -3.465], [5.881, 0.0, -2.079], [5.881, 3.921, -2.079], [5.881, 7.841, -2.079], [1.96, 0.0, -2.079], [1.96, 3.921, -2.079], [1.96, 7.841, -2.079], [0.0, 7.841, -0.693], [0.0, 0.0, -0.693], [0.0, 3.921, -0.693], [3.921, 7.841, -0.693], [3.921, 0.0, -0.693], [3.921, 3.921, -0.693], [0.0, 9.802, 0.693], [0.0, 1.96, 0.693], [0.0, 5.881, 0.693], [3.921, 9.802, 0.693], [3.921, 1.96, 0.693], [3.921, 5.881, 0.693], [1.96, 5.881, 2.079], [1.96, 9.802, 2.079], [1.96, 1.96, 2.079], [5.881, 5.881, 2.079], [5.881, 9.802, 2.079], [5.881, 1.96, 2.079], [1.96, 7.841, 3.465], [1.96, 0.0, 3.465], [1.96, 3.921, 3.465], [5.881, 7.841, 3.465], [5.881, 0.0, 3.465], [5.881, 3.921, 3.465], [3.921, 3.921, 4.852], [3.921, 7.841, 4.852], [3.921, 0.0, 4.852], [7.841, 3.921, 4.852], [7.841, 7.841, 4.852], [7.841, 0.0, 4.852], [3.929, 5.874, 6.248], [3.919, 9.802, 6.241], [3.909, 1.965, 6.226], [7.842, 5.879, 6.259], [7.859, 9.802, 6.249], [7.854, 1.957, 6.248], [5.865, 1.949, 7.596], [5.886, 9.804, 7.616], [5.878, 5.861, 7.657], [1.976, 9.774, 7.66], [1.977, 1.999, 7.651], [1.974, 5.868, 7.645], [5.862, 7.86, 9.01], [2.019, 0.013, 8.999], [5.866, 3.858, 9.016], [5.849, 0.003, 9.006], [1.998, 7.801, 9.073], [1.975, 3.946, 9.098], [0.02, 0.181, 10.295], [7.824, 7.787, 10.375], [7.807, 3.925, 10.437], [3.93, 0.013, 10.476], [3.968, 7.764, 10.481], [3.953, 3.922, 10.482], [7.919, 9.962, 11.532], [3.894, 9.771, 11.83], [7.003, 5.693, 11.848], [4.478, 5.838, 11.858], [7.772, 1.982, 11.872], [4.023, 1.956, 11.889], [-0.001, 7.841, 12.827], [1.967, 1.749, 13.198], [1.88, 9.898, 13.216], [6.026, 10.08, 13.245], [5.92, 1.479, 13.45], [1.967, 4.148, 13.975], [5.902, 4.019, 14.055], [2.014, 7.582, 14.101], [5.825, 7.578, 14.146], [3.914, 5.854, 14.491], [7.835, 5.73, 14.534], [1.884, 11.724, 14.881], [4.391, 0.059, 14.854], [7.317, 0.024, 14.812], [3.952, 9.238, 15.019], [3.848, 2.576, 15.12], [0.072, 2.52, 15.148], [7.746, 9.268, 15.325], [1.962, 4.286, 16.466], [1.967, 7.448, 16.44], [5.851, 7.403, 16.482], [5.859, 4.213, 16.526], [5.879, 1.776, 16.982], [1.968, 9.884, 16.982], [1.948, 1.837, 16.99], [5.809, 9.88, 16.979], [3.922, 5.828, 17.184], [7.825, 5.872, 17.153], [-0.036, 11.724, 17.383], [3.892, 11.765, 17.464], [-0.0, 3.335, 18.373], [3.914, 3.32, 18.397], [-0.015, 8.358, 18.384], [3.906, 8.345, 18.353], [1.945, 5.867, 18.769], [5.887, 5.853, 18.794], [1.955, 1.509, 19.431], [5.875, 1.519, 19.424], [1.962, 10.206, 19.421], [5.863, 10.192, 19.414], [1.94, 3.889, 20.252], [5.891, 3.881, 20.254], [1.962, 7.831, 20.25], [5.853, 7.829, 20.252], [-0.016, 11.746, 20.115], [3.921, 11.719, 20.169], [-0.001, 5.886, 20.811], [3.903, 5.824, 20.808], [-0.009, 9.294, 21.455], [3.904, 9.25, 21.522], [-0.002, 2.449, 21.523], [3.911, 2.422, 21.462], [1.936, 11.736, 21.825], [5.89, 11.732, 21.818], [1.922, 7.318, 22.645], [5.918, 7.311, 22.643], [1.982, 4.391, 22.647], [5.827, 4.391, 22.645]]}}, {"contact_face": "(11-20)", "contact_strains_percent": [5.6, 3.0], "area_angstrom2": 92.2, "formula": "Ge78Pd24Si52Ti24", "electron_barrier_eV": 0.67, "hole_barrier_eV": 0.37, "interface_energy_J_per_m2": 0.9, "rough_electron_barriers_at_the_semiconductors_upper_and_lower_faces_from_the_field_in_its_middle_eV": [0.75, 0.58], "depth_of_the_deepest_atom_whose_bonding_differs_from_the_bulks_angstrom": 4.1, "k_mesh": [4, 2, 1], "largest_force_eV_per_angstrom": 0.095, "relaxation_settled": true, "thickest_mixed_layer_angstrom": 0.3, "contact_atoms": 72, "contact_atoms_over_3.6_angstrom_from_the_semiconductors": 43, "structure_from_the_learned_potential": {"lattice_angstrom": [[0.0, 7.841, 0.0], [-11.762, 0.0, 0.0], [1.934, -1.98, 37.135]], "species": ["Ge", "Ge", "Ge", "Ge", "Ge", "Ge", "Ti", "Ti", "Ti", "Ti", "Ti", "Ti", "Pd", "Pd", "Pd", "Pd", "Pd", "Pd", "Ge", "Ge", "Ge", "Ge", "Ge", "Ge", "Ge", "Ge", "Ge", "Ge", "Ge", "Ge", "Si", "Si", "Si", "Si", "Si", "Si", "Ge", "Ge", "Ge", "Ge", "Ge", "Ge", "Si", "Si", "Si", "Si", "Si", "Si", "Ge", "Ge", "Ge", "Ge", "Ge", "Ge", "Si", "Si", "Si", "Si", "Si", "Si", "Ge", "Ge", "Ge", "Ge", "Ge", "Ge", "Si", "Si", "Si", "Si", "Si", "Si", "Ge", "Ge", "Ge", "Ge", "Ge", "Ge", "Si", "Si", "Si", "Si", "Si", "Si", "Ge", "Ge", "Ge", "Ge", "Ge", "Ge", "Si", "Si", "Si", "Si", "Si", "Si", "Ge", "Ge", "Ge", "Ge", "Ge", "Ge", "Si", "Si", "Si", "Si", "Si", "Si", "Ge", "Ge", "Ge", "Ge", "Ge", "Ge", "Si", "Si", "Si", "Si", "Si", "Si", "Ge", "Ge", "Ge", "Ge", "Ge", "Ge", "Si", "Si", "Si", "Ti", "Ti", "Si", "Pd", "Pd", "Ti", "Ti", "Ti", "Ti", "Pd", "Pd", "Pd", "Pd", "Ge", "Ge", "Ge", "Ge", "Ge", "Ge", "Ti", "Ti", "Ti", "Ti", "Ti", "Ti", "Pd", "Pd", "Pd", "Pd", "Pd", "Pd", "Ge", "Ge", "Ge", "Ge", "Ge", "Ge", "Ti", "Ti", "Ti", "Ti", "Ti", "Ti", "Pd", "Pd", "Pd", "Pd", "Pd", "Pd"], "cartesian_positions_angstrom": [[-0.041, 5.897, -18.086], [-7.794, 5.876, -18.091], [-0.042, 1.962, -18.081], [-7.795, 1.983, -18.083], [-3.73, 7.854, -17.835], [-4.099, 3.927, -17.831], [-9.72, 7.846, -17.749], [-9.87, 3.936, -17.717], [-6.332, 7.854, -16.793], [-1.503, 3.92, -16.789], [-1.146, 7.844, -16.501], [-6.685, 3.932, -16.501], [-3.922, 5.893, -16.266], [-3.922, 1.967, -16.248], [-8.356, 6.333, -15.732], [-11.252, 5.443, -15.721], [-8.362, 1.525, -15.714], [-11.239, 2.404, -15.707], [-9.191, 3.88, -15.188], [-10.407, 0.051, -15.203], [-5.937, 5.938, -14.784], [-1.907, 5.836, -14.783], [-5.955, 1.928, -14.767], [-1.884, 2.003, -14.766], [-5.938, 3.942, -13.282], [-1.899, 7.829, -13.283], [-5.905, 7.847, -13.228], [-1.932, 3.927, -13.228], [-9.825, 7.161, -12.961], [-9.77, 4.625, -12.954], [-3.894, 7.844, -11.913], [-3.945, 3.933, -11.913], [-0.001, 3.95, -11.803], [-7.835, 7.827, -11.801], [-7.798, 4.02, -11.749], [-0.038, 7.758, -11.753], [-3.92, 1.967, -10.5], [-3.919, 5.887, -10.481], [-7.862, 1.988, -10.451], [-11.74, 1.947, -10.452], [-0.074, 5.845, -10.323], [-7.763, 5.931, -10.319], [-1.968, 1.964, -9.072], [-5.873, 1.966, -9.07], [-9.802, 1.965, -9.029], [-9.801, 5.886, -9.017], [-5.815, 5.907, -8.986], [-2.024, 5.866, -8.989], [-1.975, 0.014, -7.647], [-5.865, 3.914, -7.646], [-5.86, 0.032, -7.628], [-9.799, 3.922, -7.63], [-9.803, 7.847, -7.63], [-1.98, 3.897, -7.63], [-7.832, 3.919, -6.249], [-7.835, 0.004, -6.246], [-3.927, 3.91, -6.234], [-3.914, 0.014, -6.234], [-0.007, 3.919, -6.247], [-0.01, 0.004, -6.249], [-7.841, 5.881, -4.852], [-7.841, 1.96, -4.852], [-3.921, 5.881, -4.852], [-3.921, 1.96, -4.852], [0.0, 5.881, -4.852], [0.0, 1.96, -4.852], [-5.881, 1.96, -3.465], [-5.881, 5.881, -3.465], [-1.96, 1.96, -3.465], [-1.96, 5.881, -3.465], [-9.802, 1.96, -3.465], [-9.802, 5.881, -3.465], [-5.881, 3.921, -2.079], [-5.881, 0.0, -2.079], [-1.96, 3.921, -2.079], [-1.96, 0.0, -2.079], [-9.802, 3.921, -2.079], [-9.802, 0.0, -2.079], [-3.921, 0.0, -0.693], [-3.921, 3.921, -0.693], [0.0, 0.0, -0.693], [0.0, 3.921, -0.693], [-7.841, 0.0, -0.693], [-7.841, 3.921, -0.693], [-3.921, 1.96, 0.693], [-3.921, 5.881, 0.693], [0.0, 1.96, 0.693], [0.0, 5.881, 0.693], [-7.841, 1.96, 0.693], [-7.841, 5.881, 0.693], [-1.96, 5.881, 2.079], [-1.96, 1.96, 2.079], [-9.802, 5.881, 2.079], [-9.802, 1.96, 2.079], [-5.881, 5.881, 2.079], [-5.881, 1.96, 2.079], [-1.96, 0.0, 3.465], [-1.96, 3.921, 3.465], [-9.802, 0.0, 3.465], [-9.802, 3.921, 3.465], [-5.881, 0.0, 3.465], [-5.881, 3.921, 3.465], [0.0, 3.921, 4.852], [0.0, 0.0, 4.852], [-7.841, 3.921, 4.852], [-7.841, 0.0, 4.852], [-3.921, 3.921, 4.852], [-3.921, 0.0, 4.852], [-0.063, 5.91, 6.242], [-0.044, 1.927, 6.26], [-7.838, 5.882, 6.21], [-7.837, 1.958, 6.234], [-3.838, 5.915, 6.25], [-3.86, 1.921, 6.269], [-9.818, 5.88, 7.563], [-5.863, 5.888, 7.562], [-9.8, 1.955, 7.619], [-5.881, 1.951, 7.625], [-1.934, 1.298, 7.725], [-1.934, 6.538, 7.727], [-1.982, 3.913, 8.147], [-6.071, 3.96, 8.991], [-9.711, 7.802, 9.001], [-9.627, 3.953, 8.997], [-6.092, 7.799, 9.007], [-3.63, 7.829, 9.697], [-0.358, 7.822, 9.718], [-0.197, 3.915, 9.845], [-3.755, 3.92, 9.855], [-1.97, 1.959, 10.296], [-1.969, 5.853, 10.296], [-7.881, 1.959, 10.647], [-7.887, 7.387, 10.818], [-7.849, 4.372, 10.804], [-5.393, 1.94, 10.909], [-10.47, 5.894, 10.903], [-10.372, 1.925, 10.91], [-5.268, 5.898, 10.913], [-0.428, 7.825, 12.118], [-3.554, -0.01, 12.167], [-0.421, 3.907, 12.172], [-3.542, 3.908, 12.177], [-5.989, 7.8, 12.727], [-9.743, 3.954, 12.723], [-5.983, 3.951, 12.726], [-9.76, 7.794, 12.729], [-1.983, 1.942, 12.937], [-1.975, 5.873, 12.93], [-7.873, 1.957, 13.185], [-7.859, 5.872, 13.27], [-4.509, 1.947, 14.125], [-4.469, 5.874, 14.139], [-11.236, 1.949, 14.119], [-11.246, 5.872, 14.153], [-1.984, 3.909, 14.519], [-1.978, 7.824, 14.513], [-6.325, 3.923, 15.153], [-6.325, -0.023, 15.156], [-9.405, 3.911, 15.152], [-9.405, -0.01, 15.153], [-0.019, 3.905, 15.997], [-0.019, -0.005, 15.997], [-3.949, 3.906, 15.996], [-3.945, -0.004, 15.995], [-7.835, 1.949, 15.865], [-7.893, 5.871, 15.932], [-1.951, 1.95, 16.542], [-2.022, 5.87, 16.549], [-10.28, 1.948, 17.213], [-10.38, 5.871, 17.238], [-5.359, 1.947, 17.236], [-5.434, 5.872, 17.213], [-7.865, 3.888, 17.542], [-7.867, 7.85, 17.547], [-0.516, 3.852, 18.404], [-0.517, 0.043, 18.404], [-3.45, 3.959, 18.403], [-3.45, -0.06, 18.403]]}, "structure_relaxed_in_r2scan": {"lattice_angstrom": [[0.0, 7.841, 0.0], [-11.762, 0.0, 0.0], [1.936, -1.977, 37.122]], "species": ["Ge", "Ge", "Ge", "Ge", "Ge", "Ge", "Ti", "Ti", "Ti", "Ti", "Ti", "Ti", "Pd", "Pd", "Pd", "Pd", "Pd", "Pd", "Ge", "Ge", "Ge", "Ge", "Ge", "Ge", "Ge", "Ge", "Ge", "Ge", "Ge", "Ge", "Si", "Si", "Si", "Si", "Si", "Si", "Ge", "Ge", "Ge", "Ge", "Ge", "Ge", "Si", "Si", "Si", "Si", "Si", "Si", "Ge", "Ge", "Ge", "Ge", "Ge", "Ge", "Si", "Si", "Si", "Si", "Si", "Si", "Ge", "Ge", "Ge", "Ge", "Ge", "Ge", "Si", "Si", "Si", "Si", "Si", "Si", "Ge", "Ge", "Ge", "Ge", "Ge", "Ge", "Si", "Si", "Si", "Si", "Si", "Si", "Ge", "Ge", "Ge", "Ge", "Ge", "Ge", "Si", "Si", "Si", "Si", "Si", "Si", "Ge", "Ge", "Ge", "Ge", "Ge", "Ge", "Si", "Si", "Si", "Si", "Si", "Si", "Ge", "Ge", "Ge", "Ge", "Ge", "Ge", "Si", "Si", "Si", "Si", "Si", "Si", "Ge", "Ge", "Ge", "Ge", "Ge", "Ge", "Si", "Si", "Si", "Ti", "Ti", "Si", "Pd", "Pd", "Ti", "Ti", "Ti", "Ti", "Pd", "Pd", "Pd", "Pd", "Ge", "Ge", "Ge", "Ge", "Ge", "Ge", "Ti", "Ti", "Ti", "Ti", "Ti", "Ti", "Pd", "Pd", "Pd", "Pd", "Pd", "Pd", "Ge", "Ge", "Ge", "Ge", "Ge", "Ge", "Ti", "Ti", "Ti", "Ti", "Ti", "Ti", "Pd", "Pd", "Pd", "Pd", "Pd", "Pd"], "cartesian_positions_angstrom": [[-0.062, 5.872, -18.042], [-7.778, 5.897, -18.044], [-0.057, 1.976, -18.055], [-7.78, 1.967, -18.059], [-3.756, 7.852, -17.818], [-4.083, 3.922, -17.815], [-9.732, 7.855, -17.744], [-9.858, 3.92, -17.694], [-6.327, 7.872, -16.744], [-1.52, 3.903, -16.737], [-1.154, 7.854, -16.447], [-6.674, 3.918, -16.438], [-3.922, 5.89, -16.263], [-3.921, 1.964, -16.248], [-8.369, 6.356, -15.684], [-11.236, 5.414, -15.678], [-8.381, 1.503, -15.695], [-11.223, 2.429, -15.686], [-9.151, 3.878, -15.201], [-10.445, 0.049, -15.23], [-5.924, 5.926, -14.774], [-1.921, 5.848, -14.774], [-5.933, 1.945, -14.749], [-1.909, 1.983, -14.751], [-5.926, 3.946, -13.274], [-1.914, 7.825, -13.275], [-5.925, 7.845, -13.238], [-1.913, 3.926, -13.242], [-9.82, 7.152, -12.985], [-9.775, 4.62, -12.968], [-3.91, 7.841, -11.91], [-3.928, 3.93, -11.912], [0.007, 3.943, -11.8], [-7.846, 7.827, -11.8], [-7.801, 4.011, -11.752], [-0.032, 7.759, -11.761], [-3.92, 1.965, -10.502], [-3.919, 5.884, -10.482], [-7.863, 1.983, -10.452], [-11.737, 1.943, -10.455], [-0.07, 5.847, -10.332], [-7.767, 5.925, -10.328], [-1.964, 1.962, -9.079], [-5.875, 1.964, -9.077], [-9.801, 1.963, -9.031], [-9.8, 5.884, -9.021], [-5.818, 5.904, -8.99], [-2.019, 5.864, -8.992], [-1.972, 0.013, -7.65], [-5.868, 3.912, -7.649], [-5.857, 0.032, -7.631], [-9.801, 3.922, -7.636], [-9.801, 7.844, -7.636], [-1.981, 3.894, -7.633], [-7.835, 3.919, -6.251], [-7.834, 0.003, -6.249], [-3.927, 3.907, -6.238], [-3.911, 0.015, -6.237], [-0.006, 3.918, -6.249], [-0.006, 0.003, -6.251], [-7.841, 5.881, -4.852], [-7.841, 1.96, -4.852], [-3.921, 5.881, -4.852], [-3.921, 1.96, -4.852], [0.0, 5.881, -4.852], [0.0, 1.96, -4.852], [-5.881, 1.96, -3.465], [-5.881, 5.881, -3.465], [-1.96, 1.96, -3.465], [-1.96, 5.881, -3.465], [-9.802, 1.96, -3.465], [-9.802, 5.881, -3.465], [-5.881, 3.921, -2.079], [-5.881, 0.0, -2.079], [-1.96, 3.921, -2.079], [-1.96, 0.0, -2.079], [-9.802, 3.921, -2.079], [-9.802, 0.0, -2.079], [-3.921, 0.0, -0.693], [-3.921, 3.921, -0.693], [0.0, 0.0, -0.693], [0.0, 3.921, -0.693], [-7.841, 0.0, -0.693], [-7.841, 3.921, -0.693], [-3.921, 1.96, 0.693], [-3.921, 5.881, 0.693], [0.0, 1.96, 0.693], [0.0, 5.881, 0.693], [-7.841, 1.96, 0.693], [-7.841, 5.881, 0.693], [-1.96, 5.881, 2.079], [-1.96, 1.96, 2.079], [-9.802, 5.881, 2.079], [-9.802, 1.96, 2.079], [-5.881, 5.881, 2.079], [-5.881, 1.96, 2.079], [-1.96, 0.0, 3.465], [-1.96, 3.921, 3.465], [-9.802, 0.0, 3.465], [-9.802, 3.921, 3.465], [-5.881, 0.0, 3.465], [-5.881, 3.921, 3.465], [0.0, 3.921, 4.852], [0.0, 0.0, 4.852], [-7.841, 3.921, 4.852], [-7.841, 0.0, 4.852], [-3.921, 3.921, 4.852], [-3.921, 0.0, 4.852], [-0.073, 5.904, 6.243], [-0.056, 1.935, 6.255], [-7.838, 5.88, 6.225], [-7.84, 1.96, 6.234], [-3.83, 5.909, 6.252], [-3.853, 1.931, 6.266], [-9.823, 5.886, 7.558], [-5.855, 5.891, 7.56], [-9.812, 1.955, 7.597], [-5.875, 1.95, 7.605], [-1.936, 1.232, 7.69], [-1.934, 6.599, 7.696], [-1.98, 3.905, 8.168], [-6.058, 3.951, 8.998], [-9.698, 7.814, 9.005], [-9.645, 3.946, 9.002], [-6.099, 7.812, 9.009], [-3.613, 7.838, 9.768], [-0.357, 7.831, 9.785], [-0.208, 3.906, 9.885], [-3.738, 3.909, 9.891], [-1.966, 1.968, 10.285], [-1.966, 5.849, 10.285], [-7.874, 1.966, 10.629], [-7.891, 7.397, 10.793], [-7.852, 4.376, 10.782], [-5.357, 1.932, 10.941], [-10.518, 5.912, 10.878], [-10.388, 1.925, 10.945], [-5.22, 5.912, 10.883], [-0.395, 7.827, 12.168], [-3.591, -0.017, 12.23], [-0.383, 3.914, 12.21], [-3.579, 3.919, 12.212], [-6.025, 7.793, 12.744], [-9.714, 3.961, 12.744], [-6.012, 3.964, 12.747], [-9.726, 7.79, 12.75], [-1.981, 1.942, 12.917], [-1.982, 5.881, 12.919], [-7.875, 1.95, 13.17], [-7.862, 5.878, 13.3], [-4.481, 1.951, 14.112], [-4.483, 5.875, 14.142], [-11.254, 1.944, 14.136], [-11.245, 5.873, 14.115], [-1.984, 3.907, 14.526], [-1.974, 7.835, 14.53], [-6.344, 3.913, 15.178], [-6.34, -0.012, 15.174], [-9.386, 3.916, 15.178], [-9.388, -0.02, 15.174], [-0.005, 3.921, 15.991], [-0.002, -0.023, 15.998], [-3.962, 3.896, 15.992], [-3.96, 0.01, 15.992], [-7.851, 1.951, 15.867], [-7.886, 5.869, 15.988], [-1.947, 1.954, 16.564], [-2.017, 5.868, 16.559], [-10.307, 1.952, 17.209], [-10.352, 5.868, 17.267], [-5.384, 1.953, 17.264], [-5.414, 5.872, 17.208], [-7.865, 3.872, 17.586], [-7.865, 7.871, 17.568], [-0.527, 3.874, 18.387], [-0.524, 0.036, 18.392], [-3.441, 3.944, 18.387], [-3.442, -0.057, 18.389]]}}], "notes_on_the_results": {"notes": ["in 1 of its 2 cells the two crystals have mixed, so the interface isn't abrupt: the barrier there is that of the mixed layer found, and not of the contact's own crystal and face, and the interface energy includes the heat of that reaction, as far as this thin cell and short search let it go"]}, "run_times": ["structure search with the learned potential PET-MAD, 2 runs (178 to 190 atoms): 858 to 903 s each on 16 vCPUs (AMD EPYC).", "r²SCAN relaxation in our DFT code, 2 runs (178 to 190 atoms): 185 to 186 s each on 16 vCPUs (AMD EPYC).", "r²SCAN single point in our DFT code (190 atoms): 269 s on 60 vCPUs (AMD EPYC).", "r²SCAN single point in our DFT code (178 atoms): 250 s on 16 vCPUs (Intel Xeon)."]}